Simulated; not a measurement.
{"material": "amorphous SiO₂/largely crystalline HfO₂ with an oxide layer of 75% Lu and 25% Ho", "family": "dipole layers between amorphous silica and largely crystalline hafnia", "design": {"dopant": "Ho", "codopant": "Lu", "share": 75}, "added_cations_1e14_per_cm2": {"Ho": 1.81, "Lu": 5.44}, "method": "Learned potentials made this structure. NEP89 quenched the two films, and PET-MAD relaxed them, and then, with every mass set to 25 u, melted the middle of the stack at 5000 K, held it at 3200 K for 4.5 ps, cooled it to 1400 K in 9 ps and then to 100 K, and relaxed it. r²SCAN in our DFT code at 500 eV (PAW, Γ point, dipole correction) then relaxed it for up to 12 steps, towards 0.12 eV/Å. Atoms tagged 0 stayed where the potentials put them, and those tagged 2 moved as one body. The undoped stacks' and crystalline oxides' values were calculated beforehand in our DFT code, with the same PAW files. A threshold shift is the vacuum step of a blank, which is the same stack with a layer of HfO₂, less this stack's. The learned potential is poor for open 4f shells, so it melted Y in place of Ho, and only the DFT relaxation tells the two apart. There Ho is trivalent, with its 4f electrons held in the core, so their levels are left out of the gap.", "check_against_measurements": "This method missed its check: for six elements, differences between mean shifts were 0.32 V off, where 0.25 was allowed and predicting no change gives 0.44. That supports a large change's direction, and not its size. The other quantities are unchecked. No measured shift was compared for Ho. No measured shift was compared for Lu.", "limits": "There is no silicon channel, gate metal or fixed charge, and the layer was put at the interface by hand. The potentials have no explicit long-range electrostatics. PET-MAD's energies favour large dipoles more than r²SCAN's do, so it probably exaggerates differences between layers. The slab's free faces can set its gap. The melt's height is fixed by an assumed volume for each oxide, which the added thickness mostly repeats.", "note": "This is one small glass. Its step scatters from glass to glass by 0.6 to 1.2 V, depending on the layer, so only the mean of many is a prediction. A state's shares are as our DFT code divides it among the atoms, and another division would give other shares.", "caution": "Some of these results are doubtful; see the notes after them.", "zero_of_the_shifts": "The blank only adds HfO₂ to HfO₂, which should shift nothing, yet its vacuum step lies 0.26 ± 0.05 V from that of the stack with no layer, for an unknown cause. So the zero of these shifts is unsure by about that much, and those from the blank were mostly more negative than the measured ones. This layer's mean shift is negative from the blank and positive from the stack with no layer, so the calculation doesn't show which way it moves a threshold.", "threshold_shift_of_all_cells_V": {"mean": -0.136, "standard_error": 0.077, "cells": 128, "mean_from_the_stack_with_no_layer": 0.129}, "r2SCAN": {"vacuum_step_hafnia_less_silica_eV": -2.256, "slab_gap_eV": 3.243, "highest_filled_state_shares": {"O": 0.92, "Si": 0.03, "Hf": 0.0, "Lu": 0.05, "Ho": 0.0}, "lowest_empty_state_shares": {"O": 0.52, "Si": 0.0, "Hf": 0.38, "Lu": 0.1, "Ho": 0.01}, "threshold_shift_V": 0.841, "largest_force_left_eV_per_angstrom": 0.111, "dopants": {"Ho": {"effective_coordination_number": 5.51, "oxygen_bond_angstrom": 2.271, "share_of_its_oxygens_on_Si": 0.25, "share_of_its_oxygens_on_Hf": 0.75}, "Lu": {"effective_coordination_number": 4.95, "oxygen_bond_angstrom": 2.198, "share_of_its_oxygens_on_Si": 0.32, "share_of_its_oxygens_on_Hf": 0.74}}, "Si_O_Si_bridges": 40, "oxygens_on_one_Si": 16, "O_O_bonds": 0}, "structure_from_the_learned_potentials": {"cell_angstrom": [10.5, 10.5, 29.0], "elements": "O O O O O Si Si O Si Si Si O Si Si O O O Si O Si Si O O Si Si Si O O O O O Si O O O O O O O O Si O O O Si O O O O O O O O Si O O O Si Si O Si Si Si O Si O Si O O O O O Hf O O O Hf O Hf O O O O O O O Hf O O O Hf Hf O O O O Hf O O O O O O Hf Hf O Hf O Hf O O Hf O O Hf Hf O O Hf O Hf O Hf O Hf O Hf O O Hf O Hf O O Hf O O O O O O O Hf Hf O Lu Lu O O O Lu O Ho O O O Ho O Lu Lu Lu O O O", "tags": "10101100000011110010110100110001001100111010000101011100101101001011011021122222121211221221222121211111111222211122211221121112221212122121121111111111111111111111", "positions_angstrom": [[9.21, 10.264, 10.077], [6.463, 9.793, 5.349], [8.612, 8.56, 15.199], [7.145, 3.904, 5.73], [5.025, 5.378, 14.997], [10.226, 0.714, 9.222], [5.062, 9.721, 6.187], [4.737, 3.018, 6.273], [2.286, 0.317, 6.267], [1.471, 7.931, 7.536], [6.609, 5.971, 8.622], [3.157, 4.156, 8.003], [0.526, 4.301, 11.582], [10.314, 1.881, 13.561], [1.118, 8.089, 9.108], [3.221, 8.948, 17.948], [5.326, 6.929, 8.248], [5.747, 4.28, 6.465], [1.355, 0.228, 19.012], [3.699, 2.698, 7.463], [1.43, 9.113, 10.345], [4.529, 0.734, 17.875], [3.79, 0.089, 5.631], [4.35, 4.688, 13.659], [8.681, 3.822, 6.298], [6.807, 9.943, 8.617], [1.179, 0.118, 9.673], [2.438, 7.206, 14.251], [4.597, 8.189, 6.078], [6.177, 4.528, 8.016], [0.676, 4.201, 8.642], [2.257, 0.88, 15.324], [8.748, 3.639, 7.918], [8.982, 10.395, 5.41], [1.829, 3.757, 10.733], [6.462, 6.107, 10.244], [1.889, 9.407, 6.979], [8.011, 6.479, 7.902], [9.946, 2.182, 9.8], [7.209, 0.924, 9.082], [2.181, 4.552, 9.293], [4.516, 2.015, 8.682], [0.295, 8.993, 11.578], [9.978, 0.842, 7.626], [9.97, 1.032, 6.01], [5.452, 10.163, 7.726], [8.366, 7.775, 5.587], [0.097, 3.221, 12.72], [2.732, 6.909, 7.284], [9.635, 0.681, 12.663], [0.962, 0.732, 5.403], [2.904, 8.797, 10.859], [2.103, 9.793, 15.65], [9.446, 9.909, 11.646], [9.45, 2.54, 5.651], [2.49, 1.681, 7.14], [6.652, 3.726, 11.199], [7.912, 9.303, 5.928], [6.441, 9.523, 11.602], [6.348, 9.132, 9.989], [9.066, 6.73, 6.642], [6.478, 5.224, 11.701], [4.341, 6.862, 6.938], [4.889, 5.607, 6.033], [1.582, 5.905, 13.773], [9.337, 5.275, 5.96], [9.791, 3.668, 9.2], [7.304, 5.983, 12.82], [0.046, 7.358, 6.972], [2.88, 5.898, 9.834], [9.699, 4.54, 10.602], [7.828, 9.237, 7.562], [9.591, 9.207, 22.111], [0.248, 5.896, 14.695], [9.456, 2.094, 19.93], [0.204, 0.457, 21.831], [6.922, 7.457, 23.202], [5.771, 2.207, 23.641], [4.331, 2.205, 22.121], [2.963, 9.198, 23.583], [9.467, 9.201, 19.923], [0.519, 5.707, 23.647], [6.951, 9.332, 19.477], [5.771, 5.71, 23.641], [4.103, 5.695, 20.018], [3.846, 2.188, 19.976], [6.923, 3.958, 23.207], [2.962, 5.702, 23.595], [6.782, 2.072, 19.333], [0.204, 3.955, 21.834], [9.588, 2.207, 22.114], [0.313, 9.07, 18.32], [2.926, 0.455, 21.636], [5.451, 3.955, 21.825], [2.962, 2.198, 23.6], [1.397, 4.023, 18.841], [9.59, 5.707, 22.11], [9.598, 0.074, 17.642], [0.519, 2.204, 23.651], [2.73, 4.709, 13.858], [4.269, 9.167, 20.042], [0.878, 7.626, 16.822], [7.026, 0.32, 17.398], [8.15, 0.468, 19.249], [5.507, 1.361, 13.974], [9.22, 7.591, 17.939], [7.935, 7.58, 19.493], [5.452, 7.453, 21.816], [4.334, 5.703, 22.12], [2.929, 7.443, 21.635], [8.21, 2.211, 23.579], [3.254, 7.466, 19.415], [9.232, 2.211, 14.776], [1.306, 7.549, 19.415], [1.671, 7.452, 23.22], [1.669, 3.952, 23.227], [8.179, 3.957, 21.622], [9.153, 5.724, 19.88], [5.322, 5.763, 16.954], [8.179, 0.461, 21.622], [6.92, 0.458, 23.204], [6.294, 7.032, 18.364], [9.507, 6.9, 15.874], [8.21, 9.208, 23.572], [8.244, 3.886, 16.0], [3.416, 6.37, 17.585], [3.273, 0.317, 19.385], [2.926, 3.945, 21.643], [0.52, 9.205, 23.648], [4.336, 9.203, 22.113], [5.565, 8.375, 12.32], [1.671, 0.453, 23.222], [6.847, 4.289, 17.506], [0.207, 7.458, 21.826], [3.29, 3.986, 19.358], [5.771, 9.207, 23.634], [8.211, 5.711, 23.574], [1.905, 1.785, 16.606], [8.181, 7.455, 21.619], [8.771, 2.643, 17.482], [5.035, 7.865, 16.042], [5.449, 0.457, 21.819], [5.86, 2.223, 17.537], [2.83, 8.004, 16.043], [4.83, 5.521, 12.249], [5.55, 9.232, 17.745], [4.232, 7.219, 10.693], [0.967, 5.711, 12.272], [6.544, 10.236, 14.56], [7.714, 5.933, 15.592], [8.265, 0.225, 15.654], [1.187, 1.272, 14.149], [0.359, 2.066, 18.013], [5.919, 0.581, 11.917], [3.792, 1.029, 14.775], [8.008, 9.256, 12.112], [6.703, 7.653, 14.17], [9.697, 4.987, 16.949], [0.304, 5.851, 18.497], [5.913, 2.068, 10.148], [8.14, 3.745, 19.375], [6.581, 2.339, 15.589], [4.449, 3.816, 17.729], [4.941, 3.215, 13.44]]}, "structure_after_r2SCAN": {"cell_angstrom": [10.5, 10.5, 29.0], "elements": "O O O O O Si Si O Si Si Si O Si Si O O O Si O Si Si O O Si Si Si O O O O O Si O O O O O O O O Si O O O Si O O O O O O O O Si O O O Si Si O Si Si Si O Si O Si O O O O O Hf O O O Hf O Hf O O O O O O O Hf O O O Hf Hf O O O O Hf O O O O O O Hf Hf O Hf O Hf O O Hf O O Hf Hf O O Hf O Hf O Hf O Hf O Hf O O Hf O Hf O O Hf O O O O O O O Hf Hf O Lu Lu O O O Lu O Ho O O O Ho O Lu Lu Lu O O O", "tags": "10101100000011110010110100110001001100111010000101011100101101001011011021122222121211221221222121211111111222211122211221121112221212122121121111111111111111111111", "positions_angstrom": [[9.292, 10.101, 9.976], [6.463, 9.793, 5.349], [8.859, 8.012, 14.942], [7.145, 3.904, 5.73], [5.219, 4.572, 14.777], [10.29, 0.634, 9.193], [5.062, 9.721, 6.187], [4.737, 3.018, 6.273], [2.286, 0.317, 6.267], [1.471, 7.931, 7.536], [6.609, 5.971, 8.622], [3.157, 4.156, 8.003], [0.598, 3.973, 11.468], [10.527, 1.467, 13.371], [1.165, 8.047, 9.106], [3.455, 8.332, 17.618], [5.326, 6.929, 8.248], [5.747, 4.28, 6.465], [1.649, -0.384, 18.645], [3.699, 2.698, 7.463], [1.558, 9.067, 10.3], [4.83, 0.057, 17.521], [3.79, 0.089, 5.631], [4.543, 4.099, 13.363], [8.681, 3.822, 6.298], [6.807, 9.943, 8.617], [1.254, 0.08, 9.672], [2.762, 6.633, 13.936], [4.597, 8.189, 6.078], [6.177, 4.528, 8.016], [0.676, 4.201, 8.642], [2.47, 0.295, 14.958], [8.748, 3.639, 7.918], [8.982, 10.395, 5.41], [1.905, 3.484, 10.597], [6.498, 6.061, 10.228], [1.889, 9.407, 6.979], [8.011, 6.479, 7.902], [9.995, 2.094, 9.772], [7.178, 0.871, 9.204], [2.184, 4.469, 9.277], [4.516, 2.015, 8.682], [0.438, 8.839, 11.514], [9.978, 0.842, 7.626], [9.97, 1.032, 6.01], [5.452, 10.163, 7.726], [8.366, 7.775, 5.587], [0.259, 2.835, 12.58], [2.732, 6.909, 7.284], [9.607, 0.351, 12.594], [0.962, 0.732, 5.403], [3.055, 8.778, 10.763], [2.383, 9.2, 15.26], [9.525, 9.625, 11.505], [9.45, 2.54, 5.651], [2.49, 1.681, 7.14], [6.902, 3.604, 10.966], [7.912, 9.303, 5.928], [6.576, 9.197, 11.474], [6.419, 8.941, 9.872], [9.066, 6.73, 6.642], [6.65, 5.046, 11.559], [4.341, 6.862, 6.938], [4.889, 5.607, 6.033], [1.837, 5.359, 13.562], [9.337, 5.275, 5.96], [9.798, 3.585, 9.17], [7.517, 5.761, 12.669], [0.046, 7.358, 6.972], [2.846, 5.797, 9.895], [9.729, 4.358, 10.624], [7.828, 9.237, 7.562], [9.936, 8.481, 21.729], [0.566, 5.294, 14.558], [9.796, 1.391, 19.588], [0.549, -0.269, 21.45], [7.268, 6.731, 22.82], [6.117, 1.481, 23.259], [4.677, 1.479, 21.74], [3.308, 8.472, 23.202], [9.814, 8.51, 19.565], [0.864, 4.981, 23.265], [7.312, 8.656, 19.123], [6.117, 4.984, 23.259], [4.409, 4.976, 19.636], [4.185, 1.48, 19.598], [7.269, 3.232, 22.825], [3.307, 4.976, 23.213], [7.09, 1.388, 19.069], [0.55, 3.229, 21.453], [9.934, 1.481, 21.732], [0.648, 8.43, 17.97], [3.271, -0.271, 21.254], [5.797, 3.229, 21.444], [3.308, 1.472, 23.218], [1.689, 3.322, 18.484], [9.935, 4.981, 21.728], [9.91, -0.58, 17.278], [0.865, 1.478, 23.269], [2.922, 4.114, 13.552], [4.623, 8.468, 19.65], [1.174, 7.029, 16.477], [7.33, -0.297, 17.084], [8.477, -0.192, 18.909], [5.737, 0.878, 13.78], [9.521, 6.943, 17.581], [8.26, 6.893, 19.128], [5.798, 6.727, 21.434], [4.68, 4.977, 21.739], [3.274, 6.717, 21.254], [8.556, 1.485, 23.197], [3.575, 6.776, 19.043], [9.562, 1.767, 14.669], [1.636, 6.887, 19.058], [2.017, 6.726, 22.839], [2.015, 3.226, 22.845], [8.525, 3.231, 21.24], [9.523, 5.038, 19.515], [5.634, 5.079, 16.641], [8.524, -0.265, 21.24], [7.265, -0.268, 22.823], [6.588, 6.388, 18.052], [9.7, 6.301, 15.578], [8.556, 8.482, 23.19], [8.495, 3.292, 15.76], [3.707, 5.752, 17.221], [3.564, -0.385, 19.016], [3.272, 3.219, 21.261], [0.866, 8.479, 23.266], [4.682, 8.477, 21.731], [5.675, 8.08, 12.211], [2.017, -0.273, 22.841], [7.123, 3.651, 17.315], [0.553, 6.732, 21.445], [3.576, 3.268, 19.013], [6.117, 8.481, 23.253], [8.557, 4.985, 23.192], [2.117, 1.169, 16.249], [8.527, 6.729, 21.238], [9.004, 1.958, 17.21], [5.332, 7.265, 15.713], [5.795, -0.269, 21.438], [6.156, 1.57, 17.289], [3.114, 7.425, 15.719], [5.024, 5.15, 12.142], [5.879, 8.584, 17.437], [4.262, 7.081, 10.657], [1.086, 5.366, 12.137], [6.774, 9.72, 14.354], [7.906, 5.324, 15.393], [8.59, -0.325, 15.348], [1.395, 0.719, 13.79], [0.618, 1.424, 17.668], [6.105, 0.238, 11.834], [3.997, 0.525, 14.458], [8.137, 8.864, 11.933], [6.898, 7.362, 13.967], [9.947, 4.342, 16.669], [0.682, 5.184, 18.103], [5.816, 1.968, 10.264], [8.46, 3.083, 19.042], [6.82, 1.825, 15.32], [4.731, 3.142, 17.394], [5.112, 2.643, 12.929]]}, "notes_on_the_results": {"known_limit": "Where our DFT code holds a lanthanide's 4f shell in the core, it uses pslibrary's PAW files with an added f projector. That projector was set by agreement with VASP, so a repeat in VASP isn't wholly independent. "}, "run_times": ["melt and quench of 2 cells with the learned potential PET-MAD, 64 runs (164 atoms): 2,231 to 6,120 s each on 4 vCPUs (AMD EPYC, Intel Xeon).", "r²SCAN relaxation in our DFT code, 128 runs (164 atoms): 119 to 1,340 s each on 16 vCPUs (AMD EPYC, Intel Xeon).", "HSE06 single point in our DFT code, 4 runs (164 atoms): 562 to 1,025 s each on 16 vCPUs (AMD EPYC, Intel Xeon)."]}